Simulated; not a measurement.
{"step": "N2* → 2 N*", "face": "RuAl(110)", "about": "Part of a network of reactions for the thermal atomic layer deposition of RuAl on itself. The slab was cut from the crystal at rev-vdW-DF2's lattice (a = 2.993 Å), and is 6.3 Å thick, with its lowest 50% of atoms held and Al and Ru outermost. In rev-vdW-DF2 its surface energy is 42% above that of the lowest face that was tried, (100), at chemical potentials midway between those of the film's equilibria with its two neighbouring solids. In rev-vdW-DF2's tests of this slab with Cl, CO and an adatom, a finer k-mesh than the energies' moved an energy of adsorption by up to 0.007 eV (0.4%), a wider cell (where the site was the same) by 0.01 eV (0.6%), and more held layers by 0.05 eV (2.7%), where the percentages are of those energies' mean size. The clean slab has no moment in rev-vdW-DF2, but r²SCAN+rVV10 has a magnetic state that is 1 meV an atom lower, which isn't used.", "method": "Plane-wave PAW DFT in our DFT code. rev-vdW-DF2 made the structures and vibrations, from starts that learned potentials proposed, and r²SCAN+rVV10, optB88-vdW and RPBE are single points on those structures. optB88-vdW is close kin to rev-vdW-DF2, so their agreement shows little, and RPBE has no dispersion, so it binds large fragments too weakly. A star marks what is adsorbed. Each fragment is alone in its cell on a clean face, where a film that grows is crowded and rough. Energies are electronic, with no zero-point energy unless they say so. The slab is Al32Ru32, with its lowest 32 atoms held, in a cell of 1.01 nm² by 22.5 Å, with a dipole correction. Its k-mesh is 2×2 shifted for structures and 3×3 for energies, which are extrapolated from a Gaussian smearing of 0.2 eV. Each energy had a search for lower electronic states. rev-vdW-DF2's also tested for a magnet, and the other methods have spin only where it found one. Wavenumbers are with the slab held still, so by the reduced mass the stretch of a bond to one of its atoms is too low, by up to about half where that atom is much the lighter. Reactants and products are each at their lowest found, and apart, from runs that aren't among those timed here. Free molecules and solids were relaxed in rev-vdW-DF2 too, in cells and meshes of their own, and each method has one cutoff for them and the slab. Atoms count as bonded within 1.22 times the sum of their covalent radii plus 0.1 Å, and hollows of different stacking aren't told apart.", "search": "The learned potential PET-MAD began 18 scans and 40 guesses with the bonds half made, and refined the lowest, which it also tried at 24 other places. Another learned potential climbed from 32 copies of the lowest tops. DFT tried 1 of the lowest paths, and a lower one may exist. Moves between sites and conformers are taken to be faster than the step. One calculator jumped between all these structures, which is the likely cause of any warning on its trajectory's energy.", "known_errors": ["Against 15 barriers of small molecules on Ru, Rh, Ir and NiAl, derived from measurements (three are those of functionals that match molecular beams, one of them RPBE), the mean absolute error was 0.41 eV (46% of the mean size) in rev-vdW-DF2, 0.50 (55%) in r²SCAN+rVV10, 0.35 (39%) in optB88-vdW and 0.16 (18%) in RPBE. On average rev-vdW-DF2 put the 7 from the gas 0.56 eV (77%) too low, the 5 splittings on the surface 0.29 eV (31%) too low and the 3 recombinations 0.28 eV (22%) too high. In rev-vdW-DF2, 29 differences between them of over 0.2 eV (0.87 on average) were 58% off, and 86% had the right sign. So rev-vdW-DF2 missed our pass mark (0.2 eV and 25%, with differences under 50% off and 85% right in sign). RPBE met it. Trends between faces are barely tested. No measured case had a halogen, a precursor or a large ligand, or was on Mo or a silicide.", "A random 162 steps were searched again on PET-MAD alone, about three times as hard and from another seed. In rev-vdW-DF2 its top was over 0.1 eV lower (about 14% of a typical barrier) in 24, and that much higher in 11. Only 10 of the lower ones were converged saddles that lead to the products, and those were at most 0.5 eV lower.", "As a test of the program alone, VASP made r²SCAN+rVV10 single points on the same structures for 1099 steps of smaller fragments without spin. Its barriers differed from our DFT code's by a mean 0.004 eV (0.6% of their mean size), and by at most 0.03."], "outcome": "The top is a saddle that was converged on DFT's forces, with a negative curvature along its mode. DFT relaxations from its two sides gave the structures before and after it. Those could stop at 0.05 eV/Å, so either may be a shelf and no true minimum.", "top_above_the_reactants_eV": {"rev-vdW-DF2": 1.87, "r²SCAN+rVV10": 1.85, "optB88-vdW": 1.9, "RPBE": 2.3, "range": "0.45 eV, 23% of their mean size (0.05 eV without RPBE)"}, "top_above_the_free_molecule_eV": {"rev-vdW-DF2": 0.94, "r²SCAN+rVV10": 0.86, "optB88-vdW": 0.99, "RPBE": 1.78, "range": "0.92 eV, 81% of their mean size (0.13 eV without RPBE)", "signs": "agree"}, "reaction_energy_eV": {"rev-vdW-DF2": -0.89, "r²SCAN+rVV10": -1.14, "optB88-vdW": -0.81, "RPBE": -0.4, "range": "0.74 eV, 91% of their mean size (0.33 eV without RPBE)", "signs": "agree"}, "rates": {"about": "By transition-state theory, at kT/h over the highest in free energy of the top and the two sides, with no tunnelling, diffusion or count of equivalent paths. Where two fragments meet, a constant is per site, and is to be multiplied by both coverages. The adsorbate's atoms vibrate harmonically on a rigid slab, with imaginary modes and those under 50 cm⁻¹ raised to that, which understates the entropy of what is loosely bound.", "°C": [200, 300, 400], "forward": {"rev-vdW-DF2_zero_point_change_to_the_top_eV": -0.08, "rev-vdW-DF2_prefactor_over_the_top_at_300_°C_per_s": "5.0e+11", "log10_rate_constant_per_s": {"rev-vdW-DF2": [-7.4, -4.0, -1.7], "r²SCAN+rVV10": [-7.2, -3.9, -1.6], "optB88-vdW": [-7.7, -4.3, -1.9], "RPBE": [-12.0, -7.8, -4.9], "range": [4.8, 3.9, 3.3], "range_without_RPBE": [0.5, 0.4, 0.3]}}, "backward": {"rev-vdW-DF2_zero_point_change_to_the_top_eV": -0.05, "rev-vdW-DF2_prefactor_over_the_top_at_300_°C_per_s": "1.2e+13", "log10_rate_constant_per_s": {"rev-vdW-DF2": [-15.8, -10.7, -7.1], "r²SCAN+rVV10": [-18.3, -12.8, -8.9], "optB88-vdW": [-15.3, -10.3, -6.8], "RPBE": [-15.2, -10.2, -6.7], "range": [3.1, 2.6, 2.2], "range_without_RPBE": [3.0, 2.5, 2.1]}}, "from_the_gas": {"about": "Of an ideal gas that is trapped at every collision, and then either leaves or takes this step, on 15 sites a nm².", "collisions_per_site_and_s_at_10_Pa": [15000.0, 14000.0, 13000.0], "log10_chance_per_collision": {"rev-vdW-DF2": [-13.3, -11.6, -10.3], "r²SCAN+rVV10": [-12.5, -10.9, -9.7], "optB88-vdW": [-13.9, -12.0, -10.7], "RPBE": [-22.3, -18.9, -16.6], "range": [9.8, 8.0, 6.9], "range_without_RPBE": [1.4, 1.1, 1.0]}}}, "in_rev-vdW-DF2": {"apart": {"N2*": "N to 1 Ru", "N*": "N to 1 Al and 2 Ru"}, "along_the_path": {"before": {"eV_against_the_top_on_the_structures_mesh": -1.48, "parting_N1–N2_Å": 1.17, "bonded": "N to 1 Ru (×2)"}, "top": {"eV_against_the_top_on_the_structures_mesh": 0.0, "parting_N1–N2_Å": 1.74, "bonded": "N to 2 Al and 1 Ru; N to 1 Al and 2 Ru"}, "after": {"eV_against_the_top_on_the_structures_mesh": -2.09, "parting_N1–N2_Å": 3.1, "bonded": "N to 2 Al and 3 Ru; N to 1 Al and 2 Ru"}}, "at_the_top": {"bonds_to_the_slab_Å": {"N1–Al(s)": [1.91, 2.0], "N1–Ru(s)": [2.17], "N2–Ru(s)": [1.92, 1.93], "N2–Al(s)": [2.19]}, "own_bonds_Å": {"N1–N2": 1.74}, "bader_charge_e": -1.95, "bader_charges_e": {"N1": -1.24, "N2": -0.71}, "work_function_eV": {"clean": 4.91, "with_it": 5.16}, "d_band_centre_of_the_bonded_atoms_when_clean_eV": -0.83, "largest_move_of_a_slab_atom_Å": 0.26, "wavenumbers_cm-1": "520i 228 367 421 466 532", "structure_Å": "N1 0.00 0.00 1.13; N2 0.34 -1.70 1.21; Al(s) -1.25 -0.85 -0.03; Al(s) 0.75 1.56 0.13; Ru(s) 1.63 -0.90 0.02; Ru(s) -0.11 -3.19 0.09"}}, "notes": ["No barrier was sought between the gas and its adsorbed state."], "run_times": ["a search for a fragment's poses with the learned potential PET-MAD (66 atoms): 137 s on 16 vCPUs (AMD EPYC).", "a search for a step's saddles with the learned potential PET-MAD (66 atoms): 183 s on 16 vCPUs (AMD EPYC).", "rev-vdW-DF2 search for a saddle and its ends in our DFT code, with the learned potential PET-MAD choosing the steps (66 atoms): 521 s on 16 vCPUs (Intel Xeon).", "rev-vdW-DF2 relaxation of a slab in our DFT code (64 atoms): 22 s on 16 vCPUs (AMD EPYC).", "rev-vdW-DF2 single point on a slab in our DFT code, with a search for lower electronic states, 3 runs (64 to 66 atoms): 40 to 566 s each on 16 vCPUs (Intel Xeon).", "r²SCAN+rVV10 single point on a slab in our DFT code, with a search for lower electronic states, 2 runs (64 to 66 atoms): 60 to 67 s each on 16 vCPUs (AMD EPYC).", "optB88-vdW single point on a slab in our DFT code, with a search for lower electronic states, 2 runs (64 to 66 atoms): 37 to 61 s each on 16 vCPUs (Intel Xeon).", "RPBE single point on a slab in our DFT code, with a search for lower electronic states, 2 runs (64 to 66 atoms): 22 to 33 s each on 16 vCPUs (Intel Xeon).", "searches for saddles and their ends with a learned potential, and not DFT (66 atoms): 9 s on one shared H100.", "rev-vdW-DF2 force constants of an adsorbate by finite differences in our DFT code (66 atoms): 138 s on 16 vCPUs (AMD EPYC)."]}